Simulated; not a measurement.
{"series": "Ru(C6H6)(tmm)* → Ru(C6H6)* + tmm* (tmm is trimethylenemethane, C4H6) (C6H6 is benzene, C6H6) on Ru(0001)", "what_changes": "the layer that covers the face", "about": "These values are gathered from the members' own records, and the series may have further members that aren't given here. A pair of members is compared in the methods that have both. The methods disagree on it if two put it in opposite orders, each by more than any stated margin, and it's otherwise too close to tell if one is within that margin. Signs are counted likewise. A percentage is null where the mean size is within the margin. Agreement between methods doesn't show that they're right.", "quantities": [{"quantity": "the top above the free molecule, in eV", "methods_and_checks": ["Plane-wave PAW DFT. rev-vdW-DF2 made the structures and vibrations, from starts that learned potentials proposed, and r²SCAN+rVV10, optB88-vdW and RPBE are single points on those structures. optB88-vdW is close kin to rev-vdW-DF2, so their agreement shows little. RPBE has no dispersion, so it binds large fragments too weakly, to the slab and to each other. A star marks what is adsorbed. Energies are electronic, with no zero-point energy unless they say so. PET-MAD ran with D3 dispersion. A covered cell keeps its whole layer, and no barrier to getting through that is counted. Against 15 barriers of small molecules on Ru, Rh, Ir and NiAl, derived from measurements (three are those of functionals that match molecular beams, one of them RPBE), the mean absolute error was 0.41 eV (46% of the mean size) in rev-vdW-DF2, 0.50 (55%) in r²SCAN+rVV10, 0.35 (39%) in optB88-vdW and 0.16 (18%) in RPBE. On average rev-vdW-DF2 put the 7 from the gas 0.56 eV (77%) too low, the 5 splittings on the surface 0.29 eV (31%) too low and the 3 recombinations 0.28 eV (22%) too high. In rev-vdW-DF2, 29 differences between them of over 0.2 eV (0.87 on average) were 58% off, and 86% had the right sign. So rev-vdW-DF2 missed our pass mark (0.2 eV and 25%, with differences under 50% off and 85% right in sign). RPBE met it. Trends between faces are barely tested. No measured case had a halogen, a precursor or a large ligand, or was on Mo or a silicide. That check is of clean faces. Among spectators only two values were checked, water's binding among O on Ru and CO's barrier to burning among O on Rh (with 0.44 of a layer, against the measured 0.5), and the mean absolute error was 0.18 eV (20% of the mean size) in rev-vdW-DF2, 0.33 (37%) in r²SCAN+rVV10, 0.18 (21%) in optB88-vdW and 0.27 (30%) in RPBE. These are too few for a pass."], "members": [{"member": "tmm*, 5 in the cell, or 3.1 a nm² (tmm is trimethylenemethane, C4H6)", "note": "On the lowest proposed path DFT couldn't converge this step's saddle, so the barrier is only an estimate, which may be too high or too low. Its own record lists doubts.", "r²SCAN+rVV10": 5.73, "optB88-vdW": 5.89, "RPBE": 7.77}, {"member": "NH*, 12 in the cell, or 7.5 a nm²", "note": "Its own record lists doubts. ", "rev-vdW-DF2": 1.24, "r²SCAN+rVV10": 0.82, "optB88-vdW": 1.35, "RPBE": 3.63}]}]}